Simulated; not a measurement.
{"property": "formation energy and charge levels of a defect in a 2D semiconductor or insulator", "host": "monolayer GeS (puckered)", "formula": "GeS", "defect": "N on a site of S", "symbol": "N_S", "series": ["Atoms on a site of S, in monolayer GeS, with what is put in changing", "Monolayers with N on the site of an anion, with the host changing"], "method": "Plane-wave PAW DFT in our DFT code, on a free-standing monolayer that repeats only in its plane, with no symmetry and no vibrations. r²SCAN+rVV10 made 85 rough relaxations in a cell of 48 sites at one k-point, from different sites, remade bonds, random moves and net spins, and from the lowest neutral shapes among 120 relaxations in the learned potential PET-MAD and in another. r²SCAN+rVV10 relaxed the lowest few at each charge in the main cell of 100 sites at Γ, and HSE06, which has no dispersion here, relaxed the lowest few of those, and each charge's shape at the next. r²SCAN+rVV10 also tried HSE06's lowest. rev-vdW-DF2 relaxed only r²SCAN+rVV10's lowest, or failing that HSE06's. Each of these three functionals has its own lattice, which is held. Forces were brought under 0.025 eV/Å. The charges from −2 to +2 were tried. The screened hybrid is a single point on HSE06's structure. It is r²SCAN with a share of exact exchange that follows the sheet's calculated screening, from 12% at short range to 100% at long range. Spin–orbit coupling is only in the values that name it, which are single points with any moment along the normal. Each listed charge's lowest state in the main cell was tested by our DFT code's search for lower electronic states. A charged cell is corrected to a lone defect by our own form of the dielectric-slab correction (after Komsa and others, Phys. Rev. X 4, 031044), with r²SCAN+rVV10's static polarisabilities and the far atoms' potentials.", "lab_check_and_known_error": "This kind missed its lab check for levels, sites and ionisation energies, and passed it for the type of doping. The levels were measured by tunnelling in Mo and W dichalcogenides on substrates, while these sheets are free, and are themselves uncertain by 0.1 to 0.35 eV. With spin–orbit shifts added, HSE06's one-electron levels missed 21 measured depths by 0.30 eV on average (14% of the gap, against a mark of 10%), mostly by being shallower, and ordered 87% of clearly different pairs rightly. Its charge transition levels missed 12 by 0.29 eV (15%), the screened hybrid's by 0.27 (14%), and both ordered only 55% rightly. HSE06 had the measured type of doping in 24 of 26 cases, and the site, shape or spin in 10 of 14, some of them measured on thicker crystals, and two hosts' ionisation energies missed by 3% on average. Before doubtful measurements were set aside those were 25 of 29, 10 of 15 and, for three hosts, 6%. No formation energy was checked against a measurement. In r²SCAN+rVV10, and mostly in Mo and W dichalcogenides, a cell about twice as large moved formation energies and levels by 0.02 eV on average (under 1% of the mean energy or gap), though a shallow carrier's can move by 0.2. In that functional VASP repeated 49 formation energies to 0.02 eV on average (0.7% of their mean size), and 99 levels to under 0.01 eV (0.3% of the gap). In 59 cases from across this kind, a search with three times the starts found an HSE06 state that was over 0.1 eV lower (4% of a typical gap) at 10 of 195 charges, by up to 0.85 eV, though at none in a Mo or W dichalcogenide.", "definitions": "A defect counts as named while its guests stay near their sites and no other atom leaves its own by most of a bond. Other defects of the same atoms, such as swaps, weren't searched in full. Charge transition levels are thermodynamic, between the lowest shapes and spins found at each charge, and include the weakly screened energy of charging a sheet in vacuum. Of the band gaps, only the screened hybrid's and G₀W₀'s have that energy too, so a level just beyond another method's edge (a negative depth) can be inside a free sheet's gap. The screened hybrid's depths can be a few tenths of an eV too large, as its gap is mostly wider than G₀W₀'s and lacks spin–orbit coupling. A substrate or a dielectric would narrow the gap, and make donors and acceptors shallower. A carrier spreads over the cell if its mean weight on the outer half of the atoms is over 60% of that on all. A charge that is only such a carrier isn't counted, and a method that doesn't hold a charge has no value for its levels. A defect that is positive at mid-gap acts as a donor, and one that is negative as an acceptor, while a neutral one may still be a deep trap. There two charges are given where a level lies within 0.1 eV, and a neutral defect's spread carrier counts as given up. The screening length is 2π times the in-plane polarisability. One-electron levels are Kohn–Sham eigenvalues above that method's valence band, aligned by the far atoms with no charge correction. They're among the ten bands on either side of the last filled one, less those that spread over the cell. Without spin or spin–orbit coupling each holds two electrons. HSE06's solid reservoirs have r²SCAN+rVV10's cells, which are scaled to its own minimum unless they hold layers, chains or molecules. In a limit that is rich in one of the host's elements, the monolayer sets the other's, and no further compound is considered. A method in which the monolayer is unstable against its elements has no such limits. Heights count from the bent sheet, and nearest atoms are in Å from the defect's middle, with z along the normal. Moments are Hirshfeld's. A small v is a vacancy.", "notes": ["At the charge +2, r²SCAN+rVV10 didn't hold a further hole at the defect.", "In r²SCAN+rVV10 the level to the charge -2 lies well inside the conduction band, and isn't listed."], "host_values": {"lattice_constants_Å": {"HSE06": [3.543, 4.653], "r²SCAN+rVV10": [3.533, 4.606], "rev-vdW-DF2": [3.67, 4.376]}, "bonds_in_HSE06_Å": {"Ge–S": [2.4, 2.41]}, "band_gap_eV": {"HSE06": 2.46, "screened hybrid": 3.46, "r²SCAN+rVV10": 1.98, "rev-vdW-DF2": 1.65, "r²SCAN+rVV10 with spin–orbit coupling": 1.96, "G₀W₀ from r²SCAN, on HSE06's structure": 3.44}, "valence_band_from_the_vacuum_eV": {"HSE06": -5.59, "screened hybrid": -6.14, "r²SCAN+rVV10": -5.34, "rev-vdW-DF2": -5.16, "r²SCAN+rVV10 with spin–orbit coupling": -5.34}, "static_screening_length_in_r²SCAN+rVV10_Å": 34.8, "carriers_trapped_by_the_perfect_sheet": {"about": "In the same cells and methods, the sheet with no defect was searched for a pair of holes or of electrons that traps itself, from joined atoms and broken bonds, and in HSE06 for a single carrier, from a few distortions. A positive depth means that they are lower trapped than in the band, and a negative one that the state is metastable. No barrier to trapping was calculated, and none of this was checked against a measurement.", "states": [{"carriers": "an electron", "structure_in_HSE06": "No bond is made or broken. The sheet bends by 0.1 Å across the cell. The largest moment is 0.28 μB, on Ge.", "transition": "(0/-1)", "below_the_conduction_band_eV": {"HSE06": -0.33, "screened hybrid": 0.19}}, {"carriers": "two electrons", "structure_in_HSE06": "One S lies 0.87 Å outwards and 0.64 Å sideways from a site of S, with 2 Ge at 2.31 Å. From it, that site's other neighbours are 1 Ge at 3.06 Å. Of the host's atoms, these have drawn apart: Ge–S from 2.41 to 3.12 Å and Ge–S from 2.41 to 3.13 Å. The sheet bends by 0.4 Å across the cell.", "transition": "(0/-2)", "below_the_conduction_band_eV": {"HSE06": -0.29, "screened hybrid": 0.2, "r²SCAN+rVV10": -0.5}}, {"carriers": "a hole", "structure_in_HSE06": "No bond is made or broken. The sheet bends by 0.2 Å across the cell. The largest moment is 0.40 μB, on Ge.", "transition": "(+1/0)", "above_the_valence_band_eV": {"HSE06": -0.45, "screened hybrid": 0.01}}, {"carriers": "two holes", "structure_in_HSE06": "One S lies 0.40 Å outwards and 1.13 Å sideways from a site of S, with 3 Ge at 2.27, 2.50 and 2.58 Å. From it, that site's other neighbours are 1 Ge at 4.03 Å. The sheet bends by 0.5 Å across the cell.", "transition": "(+2/0)", "above_the_valence_band_eV": {"HSE06": -0.61, "screened hybrid": -0.24, "r²SCAN+rVV10": -0.97}}]}, "formation_energy_eV_per_formula_unit": {"HSE06": -0.44, "r²SCAN+rVV10": -0.32, "rev-vdW-DF2": -0.46}}, "formation_energy_when_neutral_eV": {"from N₂ gas and α-S": {"HSE06": 2.19, "r²SCAN+rVV10": 1.89, "rev-vdW-DF2": 1.99}, "on the two limits": "They are lower bounds, since a guest's own compounds with the host's elements may form first, which can raise them by several eV.", "Ge-rich, with N from N₂ gas": {"HSE06": 1.75, "r²SCAN+rVV10": 1.57, "rev-vdW-DF2": 1.53}, "S-rich, with N from N₂ gas": {"HSE06": 2.19, "r²SCAN+rVV10": 1.89, "rev-vdW-DF2": 1.99}}, "charge_with_the_Fermi_level_at_mid_gap": {"HSE06": "-1", "screened hybrid": "-1", "r²SCAN+rVV10": "-1", "rev-vdW-DF2": "-1"}, "charges_stable_within_the_gap": {"HSE06": [1, 0, -1], "screened hybrid": [1, 0, -1]}, "charge_transition_levels": [{"transition": "(+1/0)", "from_the_vacuum_eV": {"HSE06": -5.37, "screened hybrid": -5.55, "r²SCAN+rVV10": -5.51, "rev-vdW-DF2": -5.35, "r²SCAN+rVV10 with spin–orbit coupling": -5.51}, "above_the_valence_band_eV": {"HSE06": 0.22, "screened hybrid": 0.59, "r²SCAN+rVV10": -0.17, "rev-vdW-DF2": -0.19, "r²SCAN+rVV10 with spin–orbit coupling": -0.18}, "below_the_conduction_band_eV": {"HSE06": 2.23, "screened hybrid": 2.87, "r²SCAN+rVV10": 2.16, "rev-vdW-DF2": 1.85, "r²SCAN+rVV10 with spin–orbit coupling": 2.13}}, {"transition": "(0/-1)", "from_the_vacuum_eV": {"HSE06": -4.64, "screened hybrid": -4.69, "r²SCAN+rVV10": -4.63, "rev-vdW-DF2": -4.59, "r²SCAN+rVV10 with spin–orbit coupling": -4.63}, "above_the_valence_band_eV": {"HSE06": 0.95, "screened hybrid": 1.46, "r²SCAN+rVV10": 0.71, "rev-vdW-DF2": 0.56, "r²SCAN+rVV10 with spin–orbit coupling": 0.71}, "below_the_conduction_band_eV": {"HSE06": 1.5, "screened hybrid": 2.0, "r²SCAN+rVV10": 1.27, "rev-vdW-DF2": 1.09, "r²SCAN+rVV10 with spin–orbit coupling": 1.25}}], "agreement_of_the_methods": "HSE06, r²SCAN+rVV10 and rev-vdW-DF2 agree on the sign of the formation energy from the elements, and span 0.30 eV, or 14% of the largest. HSE06, screened hybrid, r²SCAN+rVV10 and rev-vdW-DF2 agree on its charge at mid-gap. From the vacuum, the 4 functionals' (+1/0) levels span 0.20 eV, or 8% of HSE06's gap. From the vacuum, the 4 functionals' (0/-1) levels span 0.10 eV, or 4% of HSE06's gap.", "states": [{"charge": 1, "method": "HSE06", "net_spin_μB": 0, "structure": "One N lies 0.43 Å inwards and 0.45 Å sideways from a site of S, with 3 Ge at 1.74 and 2.00 (×2) Å. Around a taken site of S, Ge–Ge has closed from 3.54 to 3.10 Å and Ge–Ge has closed from 3.91 to 3.37 Å (×2). The sheet bends by 0.2 Å across the cell.", "Bader_charges_e": ["N -1.50"], "one_electron_levels_in_the_gap_eV": {"HSE06": ["1.80: empty, 59% on Ge, 30% on S, 11% on N", "2.21: empty, 56% on Ge, 39% on S, 5% on N"], "r²SCAN+rVV10 with spin–orbit coupling": ["1.04 (×2): empty", "1.73 (×2): empty"]}, "charge_correction_eV": 0.67, "nearest_atoms": ["N 0.00 0.00 0.67", "Ge 0.00 -1.39 -0.37", "Ge -1.55 1.15 1.21", "Ge 1.55 1.15 1.21", "S 1.78 1.89 -1.07", "S -1.78 1.89 -1.07", "S 1.73 -2.62 -0.89", "S -1.73 -2.62 -0.89", "S -3.47 -0.39 1.09", "S 3.47 -0.39 1.09", "Ge -1.77 -3.61 1.50", "Ge 1.77 -3.61 1.50"]}, {"charge": 0, "method": "HSE06", "net_spin_μB": 1, "structure": "One N lies 0.40 Å inwards and 0.30 Å sideways from a site of S, with 3 Ge at 1.83 and 1.95 (×2) Å. Around a taken site of S, Ge–Ge has closed from 3.54 to 3.00 Å and Ge–Ge has closed from 3.91 to 3.34 Å (×2).", "largest_moments_μB": ["Ge 0.42", "N 0.19", "S 0.09", "S 0.09"], "Bader_charges_e": ["N -1.53"], "one_electron_levels_in_the_gap_eV": {"HSE06": ["1.28: down, empty, 51% on Ge, 32% on S, 16% on N"], "r²SCAN+rVV10 with spin–orbit coupling": ["0.68: empty"]}, "nearest_atoms": ["N 0.00 0.00 0.58", "Ge 0.00 -0.99 -0.96", "Ge 1.50 1.11 1.16", "Ge -1.50 1.11 1.16", "S 1.78 2.03 -1.09", "S -1.78 2.03 -1.09", "S 1.73 -2.55 -1.01", "S -1.73 -2.55 -1.01", "S -3.48 -0.35 0.92", "S 3.48 -0.35 0.92", "Ge 1.76 -3.32 1.30", "Ge -1.76 -3.32 1.30"]}, {"charge": -1, "method": "HSE06", "net_spin_μB": 0, "structure": "One N lies 0.44 Å inwards and 0.22 Å sideways from a site of S, with 3 Ge at 1.89 and 1.91 (×2) Å. Around a taken site of S, Ge–Ge has closed from 3.54 to 2.89 Å and Ge–Ge has closed from 3.91 to 3.32 Å (×2). The sheet bends by 0.2 Å across the cell.", "Bader_charges_e": ["N -1.62"], "one_electron_levels_in_the_gap_eV": {"HSE06": ["0.21: filled, 46% on S, 42% on Ge, 12% on N"], "r²SCAN+rVV10 with spin–orbit coupling": ["0.24 (×2): filled"]}, "charge_correction_eV": 0.68, "nearest_atoms": ["N 0.00 0.00 0.38", "Ge 0.00 -0.76 -1.35", "Ge -1.45 1.09 1.00", "Ge 1.45 1.09 1.00", "S -1.78 2.15 -1.25", "S 1.78 2.15 -1.25", "S 1.73 -2.59 -1.13", "Ge 1.75 -3.19 1.16", "S -1.73 -2.59 -1.12", "Ge -1.76 -3.20 1.17", "S 3.48 -0.32 0.72", "S -3.48 -0.33 0.72"]}], "lowest_neutral_shapes_of_the_search": [{"method": "r²SCAN+rVV10, roughly, in the small cell", "above_the_lowest_eV": 0.0, "net_spin_μB": 1, "structure": "One N lies 0.38 Å inwards and 0.32 Å sideways from a site of S, with 3 Ge at 1.84 and 1.95 (×2) Å. Around a taken site of S, Ge–Ge has closed from 3.53 to 3.02 Å and Ge–Ge has closed from 3.90 to 3.34 Å (×2)."}, {"method": "r²SCAN+rVV10, roughly, in the small cell", "above_the_lowest_eV": 0.35, "net_spin_μB": 1, "structure": "One Ge lies 1.27 Å inwards and 0.77 Å sideways from a site of Ge, with 1 N at 1.81 Å, 2 S at 2.21 and 2.31 Å and 1 Ge at 2.67 Å. One N lies 0.25 Å inwards and 0.30 Å sideways from a site of S, with 3 Ge at 1.81 and 1.94 (×2) Å. Around a taken site of S, Ge–Ge has closed from 3.53 to 2.98 Å. Those two sites are 2.40 Å apart. Of the host's atoms, these have drawn apart: Ge–S from 2.41 to 3.71 Å. The sheet bends by 0.2 Å across the cell."}, {"method": "r²SCAN+rVV10, roughly, in the small cell", "above_the_lowest_eV": 1.16, "net_spin_μB": 1, "structure": "One Ge lies 0.42 Å outwards and 0.98 Å sideways from a site of Ge, with 1 N at 1.92 Å and 1 S at 2.44 Å. From it, that site's other neighbours are 1 S at 2.77 Å. One N lies 0.23 Å outwards and 1.14 Å sideways from a site of S, with 3 Ge at 1.88, 1.92 and 1.95 Å. From it, that site's other neighbours are 1 Ge at 3.23 Å. Those two sites are 2.41 Å apart. Of the host's atoms, these have drawn together: Ge–Ge from 3.90 to 2.67 Å. The sheet bends by 0.2 Å across the cell."}, {"method": "r²SCAN+rVV10, roughly, in the small cell", "above_the_lowest_eV": 1.4, "net_spin_μB": 1, "structure": "One Ge lies 0.10 Å outwards and 1.10 Å sideways from a site of Ge, with 1 N at 1.97 Å and 2 S at 2.43 and 2.55 Å. One Ge lies 0.06 Å inwards and 1.11 Å sideways from a site of Ge, with 1 N at 2.09 Å and 2 S at 2.39 and 2.47 Å. From it, that site's other neighbours are 1 S at 3.39 Å. One N lies 0.32 Å inwards and 1.14 Å sideways from a site of S, with 4 Ge at 1.98 (×2) and 2.08 (×2) Å. From it, that site's other neighbours are 1 Ge at 4.05 Å. The sheet bends by 0.3 Å across the cell."}], "run_times": ["r²SCAN+rVV10 single point in our DFT code (48 atoms): 17 s on 4 vCPUs (AMD EPYC).", "r²SCAN+rVV10 rough relaxations of the search, up to eight in turn, in our DFT code, 16 runs (48 atoms): 41 to 2,431 s each on 4 vCPUs (AMD EPYC, Intel Xeon).", "relaxations with a learned potential, and not DFT (48 atoms): 16 s on one shared H100.", "relaxations with the learned potential PET-MAD, and not DFT (48 atoms): 86 s on 16 vCPUs (AMD EPYC).", "r²SCAN+rVV10 single point in our DFT code, 5 runs (100 atoms): 35 to 99 s each on 16 vCPUs (AMD EPYC, Intel Xeon).", "r²SCAN+rVV10 relaxation in our DFT code, 10 runs (100 atoms): 66 to 503 s each on 16 vCPUs (AMD EPYC, Intel Xeon).", "HSE06 single point in our DFT code (100 atoms): 12 s on one H200.", "HSE06 relaxation in our DFT code, 5 runs (100 atoms): 15 to 38 s each on one H200.", "HSE06 relaxation in our DFT code, 2 runs (100 atoms): 185 to 671 s each on 16 vCPUs (AMD EPYC).", "HSE06 search for a lower electronic state in our DFT code, 3 runs (100 atoms): 31 to 36 s each on one H200.", "r²SCAN+rVV10 search for a lower electronic state in our DFT code, 3 runs (100 atoms): 153 to 238 s each on 16 vCPUs (AMD EPYC, Intel Xeon).", "screened hybrid single point in our DFT code (100 atoms): 31 s on one H200.", "screened hybrid single point with a search for a lower electronic state in our DFT code, 3 runs (100 atoms): 41 to 98 s each on one H200.", "rev-vdW-DF2 single point in our DFT code (100 atoms): 22 s on 16 vCPUs (AMD EPYC).", "rev-vdW-DF2 relaxation with a search for a lower electronic state in our DFT code, 3 runs (100 atoms): 129 to 385 s each on 16 vCPUs (AMD EPYC, Intel Xeon).", "r²SCAN+rVV10 spin–orbit single point in our DFT code (100 atoms): 10 s on one H200.", "r²SCAN+rVV10 spin–orbit single point with a search for a lower electronic state in our DFT code, 3 runs (100 atoms): 10 to 24 s each on one H200."]}